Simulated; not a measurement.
{"material": "amorphous WO₃", "defect": "As in place of W", "method": "These results are calculated by density functional theory, in the hybrid HSE06 unless a key names another functional. The film is modelled by 6 periodic cells, with no surface, which were chosen from 7 for a low energy and a wide gap. First the learned potential PET-MAD-S 1.6 quenched them from the melt at about 70 K/ps, with springs to keep hot anions from pairing. r²SCAN then aged each by keeping whichever of over 100 local disturbances lowered it, and r²SCAN+rVV10 relaxed it to zero stress. Plain r²SCAN then relaxed its atoms once more. Each site is a random W atom of a cell. The film only relaxes about the defect, and isn't melted or annealed with it, so an impurity that was there during growth may be bonded otherwise. Our plane-wave PAW DFT code relaxed each charge at fixed volume and spin, first in r²SCAN (500 eV) from distorted starts and from the neighbouring charges' structures, and then in HSE06 (450 eV) from the best of those, at Γ. Spin–orbit coupling and zero-point motion are left out. Charged cells have Kumagai and Oba's correction, and vertical levels that of Gake et al., both in our own code, with the film's dielectric constants from perturbation theory in r²SCAN, at Γ in one to three of its cells.", "known_error": "In our tests, mostly on vacancies, H and main-group guests in oxides and nitrides, a site's thermodynamic level in HSE06 moved by 0.05 eV in VASP at the same structures (root mean square), by 0.2 in a cell four times as large, and by 0.2 with 60% more starts, which moved a mean of six sites by 0.1. Most hardly moved, and a few by 1 eV or more. Those starts moved HSE06's vertical levels by 0.4 eV, and formation energies in both HSE06 and r²SCAN by 0.2, apart from two sites in Si₃N₄. Where we compared them, HSE06's gaps of such cells lay from about 1.5 eV under measured ones (SiO₂ and AlN) to about 1 over (Nb₂O₅), so whether a level near an edge is in a real film's gap isn't settled.", "check_against_measurements": "In HSE06, eleven vertical levels in amorphous oxides were 0.9 eV from measured absorption, photoemission and detrapping energies (root mean square), which misses our bar of 0.6, though an absorption also has the attraction that these leave out. The error in a change was 1.2 eV, against 2.1 for predicting none. HSE06's thermodynamic levels in two silicate glasses failed against redox potentials in melts: under 80% of pairs were in order, and changes were worse than predicting none. A melt compensates each charge and these cells don't, and the errors follow the defect's charge, by about 1 eV for each unit.", "definitions": "A level is the Fermi level at which two relaxed charges are equal in energy, whatever barrier lies between them. A vertical level keeps the atoms of its first charge, and has no attraction between electron and hole. Each method's edges are its own highest filled and lowest empty levels of the same cell with nothing added. They can be tail states, and they and the film's own traps can lie on the miscoordinated atoms that a fast quench leaves. U is the level at which a charge gains an electron less that at which it loses one. It is given only at sites where every carrier is on or beside the defect, and the spin on the As changes in both steps with no bond between anions made or broken, so its mean needn't be the difference of the mean levels. A carrier counts as spread if under about half of it lies in a sphere of 15 atoms' volume. So small a cell can't hold a shallow, hydrogen-like state. A state with no unpaired electron is spin-restricted. Each method has its own state of each charge, which is the lowest that it found, except that one with a spread carrier has to be 0.7 eV lower to count, and one with a carrier trapped elsewhere 0.5 eV. Charges that weren't tried can be lower, as the film itself can trap further carriers. A bond is any contact within 0.45 Å of the covalent radii's sum that no third atom bridges at over 80°. Formation energies have the Fermi level at the method's own valence edge, and exchange atoms with black As and bcc W. They leave out what the glass itself gained, where undoing the defect shows a gain. If the As held all the change, its formal valence would be the charge plus 6. An atom's spin or share is that in its Voronoi cell.", "charges_tried": ["0", "−1", "−2", "−3"], "site": "5 of 6", "place_angstrom": [1.42, 8.78, -0.11], "bonds_of_the_W_that_was_there_in_r2scan": "O at 1.79, O at 1.79, O at 1.82, O at 1.96, O at 2.05, O at 2.18 Å", "the_host_cells_atoms_by_number_of_bonds_in_r2scan": {"O": {"1": 19, "2": 59, "3": 2, "4": 1}, "W": {"4": 2, "5": 11, "6": 14}}, "structure_before_relaxing_made_from_the_r2scan_host": {"lattice_angstrom": [[13.374, -1.443, -0.63], [-1.447, 11.248, -0.849], [-0.595, -0.816, 14.211]], "positions_angstrom": {"O1": [7.93, -0.95, 10.58], "O2": [1.66, 8.28, 4.82], "O3": [2.89, 4.2, 7.18], "O4": [11.06, 7.32, 10.98], "O5": [3.67, 4.47, -1.03], "O6": [5.8, 1.0, 13.65], "O7": [8.21, 0.71, 8.37], "O8": [-0.3, 8.32, -0.33], "O9": [2.09, 5.77, 5.51], "O10": [-0.54, 13.14, 4.36], "O11": [12.19, 4.43, -0.32], "O12": [3.42, 1.21, 6.12], "O13": [3.46, 5.69, 9.43], "O14": [5.84, 3.75, 13.63], "O15": [7.84, 7.04, 8.69], "O16": [6.9, 5.35, 4.56], "O17": [5.08, 8.54, 5.08], "O18": [1.64, 6.69, -0.65], "O19": [-0.4, 6.8, 5.9], "O20": [3.27, 6.13, 12.15], "O21": [5.88, 5.68, 10.24], "O22": [7.92, 1.1, 1.67], "O23": [0.51, 3.39, 12.7], "O24": [0.62, 9.84, 10.34], "O25": [-3.66, 6.85, 10.05], "O26": [6.2, 7.37, 2.68], "O27": [7.21, 4.53, 8.21], "O28": [2.78, 0.08, 9.19], "O29": [3.03, 1.44, 2.77], "O30": [1.18, 8.39, 12.4], "O31": [1.45, 4.8, 10.67], "O32": [3.33, 8.43, 0.15], "O33": [3.04, 2.9, 9.39], "O34": [4.44, 5.93, 4.45], "O35": [-1.07, 6.34, 11.54], "O36": [5.82, 9.74, 0.2], "O37": [1.35, 10.52, 0.43], "O38": [5.23, 7.59, 11.85], "O39": [3.17, 3.33, 4.43], "O40": [10.3, -0.29, 13.79], "O41": [6.89, 9.04, 7.17], "O42": [3.28, 7.71, 6.97], "O43": [6.28, 10.46, 12.46], "O44": [9.88, 5.69, 12.91], "O45": [1.31, 8.28, 1.88], "O46": [0.8, 8.83, 7.28], "O47": [7.24, 1.49, 10.84], "O48": [0.71, 10.76, 3.5], "O49": [3.08, -0.27, 13.44], "O50": [-1.12, 8.32, 9.1], "O51": [8.71, 9.03, 11.07], "O52": [9.65, 8.48, 6.99], "O53": [9.69, 0.83, 11.44], "O54": [10.35, 3.34, 11.51], "O55": [5.14, 7.86, 8.94], "O56": [5.92, 6.74, 6.68], "O57": [3.69, 9.47, 12.51], "O58": [5.3, 1.23, 9.15], "O59": [9.88, 8.29, 13.41], "O60": [4.44, -0.23, 11.14], "O61": [8.25, 2.56, 13.21], "O62": [5.25, 0.45, 1.33], "O63": [0.55, 3.44, 8.47], "O64": [4.39, 2.77, 0.71], "O65": [1.24, 6.07, 7.99], "O66": [1.91, 1.93, 0.27], "O67": [0.2, -0.36, 9.06], "O68": [4.63, 2.32, 11.52], "O69": [2.16, 1.4, 11.48], "O70": [-0.5, 0.79, 12.27], "O71": [8.54, 5.88, 6.47], "O72": [5.73, 7.0, 0.08], "O73": [8.07, 6.54, 11.33], "O74": [2.95, 8.22, 10.38], "O75": [3.34, 9.81, 3.1], "O76": [7.71, 7.84, 4.97], "O77": [8.01, 3.16, 5.9], "O78": [7.95, 3.98, 10.74], "O79": [5.28, 4.11, 6.17], "O80": [11.86, 4.17, 8.28], "O81": [4.6, 10.06, 7.61], "W82": [3.67, 4.66, 5.5], "W83": [8.65, 2.47, 11.57], "W84": [4.74, 2.51, 13.33], "W85": [8.14, 7.74, 6.88], "W86": [-2.12, 6.05, 13.2], "W87": [4.94, 8.34, 6.91], "W88": [11.49, 5.44, 9.33], "W89": [2.47, 1.43, 4.72], "W90": [1.18, 7.13, 6.41], "W91": [7.0, 0.33, 0.49], "W92": [0.9, 1.63, 12.73], "W93": [4.37, 6.98, 10.23], "W94": [9.6, 7.51, 11.92], "W95": [9.35, -0.67, 12.45], "W96": [2.31, 9.73, 11.35], "W97": [3.53, 1.15, 1.07], "W98": [1.75, 9.27, 3.33], "W99": [6.15, 7.06, 4.34], "W100": [7.21, 4.58, 6.31], "W101": [3.75, 1.37, 10.01], "W102": [1.88, 4.44, 8.73], "W103": [7.6, 5.56, 9.77], "W104": [1.95, 4.88, 12.42], "W105": [5.0, 8.32, -0.67], "W106": [-0.01, 9.82, 8.62], "W107": [7.07, 0.12, 9.47], "As108": [1.42, 8.78, -0.11]}}, "gap_in_hse06_ev": 3.59, "gap_in_r2scan_ev": 2.62, "levels": [{"charges": "0/−1", "above_valence_edge_in_hse06_ev": 1.21, "below_conduction_edge_in_hse06_ev": 2.38, "above_valence_edge_in_r2scan_ev": 0.03, "notes_on_hse06": ["Here a carrier lies mainly on the film's atoms beyond the defect's first neighbours at charge 0, in a trap that the film has anyway or that the defect made."]}, {"charges": "−1/−2", "above_valence_edge_in_hse06_ev": 3.2, "below_conduction_edge_in_hse06_ev": 0.39, "above_valence_edge_in_r2scan_ev": 2.37}, {"charges": "−2/−3", "above_valence_edge_in_hse06_ev": 1.46, "below_conduction_edge_in_hse06_ev": 2.13, "above_valence_edge_in_r2scan_ev": 0.79}, {"charges": "−1/−3", "above_valence_edge_in_hse06_ev": 2.33, "below_conduction_edge_in_hse06_ev": 1.26, "above_valence_edge_in_r2scan_ev": 1.58}], "vertical_levels": [{"from_charge": "−2", "to_charge": "−1", "above_valence_edge_in_hse06_ev": 0.53, "below_conduction_edge_in_hse06_ev": 3.06}, {"from_charge": "−2", "to_charge": "−3", "above_valence_edge_in_hse06_ev": 3.42, "below_conduction_edge_in_hse06_ev": 0.17}, {"from_charge": "−3", "to_charge": "−2", "above_valence_edge_in_hse06_ev": 0.2, "below_conduction_edge_in_hse06_ev": 3.39}], "u_by_charge_in_hse06_ev": {"−2": -1.74}, "states_in_hse06": [{"charge": "0", "unpaired_electrons": 1, "carriers": "some trapped elsewhere in the film", "lowest_of_the_charges_tried_at_fermi_levels": "below 1.21 eV", "formation_energy_in_r2scan_ev": 6.04, "bonds_of_the_added_As": "O at 1.66, O at 1.69, O at 1.73, O at 1.75, O at 1.96 Å", "atoms_with_most_spin": [{"atom": "O1", "spin": 0.84, "from_the_added_atom_angstrom": 7.6, "bonds": "W at 1.90 Å"}, {"atom": "O47", "spin": 0.16, "from_the_added_atom_angstrom": 8.2, "bonds": "W at 1.90, W at 1.92 Å"}], "other_minima": [{"uncorrected_energy_over_this_in_hse06_ev": 0.59, "unpaired_electrons": 1, "carriers": "on or beside the defect"}, {"uncorrected_energy_over_this_in_hse06_ev": 0.78, "unpaired_electrons": 1, "carriers": "on or beside the defect"}], "unpaired_electrons_tried_in_either_method": [1], "starts": {"HSE06": 4, "r²SCAN": 19}, "largest_force_ev_per_angstrom": 0.033, "relaxed_positions_of_atoms_that_moved_over_0.15_angstrom": {"O1": [7.79, -0.86, 10.43], "O3": [3.18, 4.32, 7.16], "O4": [10.99, 7.43, 10.64], "O5": [3.4, 4.1, -1.19], "O7": [8.03, 0.89, 7.98], "O8": [-0.09, 8.28, -0.3], "O9": [2.33, 5.81, 5.44], "O10": [-0.38, 13.45, 4.5], "O11": [12.01, 4.55, 0.01], "O12": [3.54, 1.43, 6.22], "O14": [5.58, 3.76, 13.53], "O16": [7.18, 5.42, 4.65], "O17": [5.32, 8.58, 5.06], "O18": [0.75, 5.96, -1.04], "O19": [-0.25, 6.6, 5.84], "O20": [2.68, 5.9, 12.61], "O21": [5.97, 5.82, 10.31], "O22": [7.65, 0.89, 1.91], "O23": [0.43, 2.81, 12.42], "O24": [0.59, 9.76, 10.17], "O26": [6.63, 7.38, 2.73], "O28": [2.9, -0.02, 8.97], "O29": [2.99, 1.56, 2.87], "O30": [1.04, 8.65, 12.47], "O31": [1.42, 4.54, 10.54], "O32": [2.86, 8.49, 0.27], "O33": [3.1, 2.84, 9.24], "O34": [4.71, 5.99, 4.42], "O35": [-1.15, 6.44, 11.32], "O36": [5.42, 9.59, 0.24], "O37": [1.09, 10.78, 0.41], "O38": [4.83, 7.29, 12.07], "O39": [3.4, 3.43, 4.41], "O40": [10.28, -0.36, 14.47], "O41": [6.98, 9.06, 7.29], "O42": [3.41, 7.78, 6.85], "O43": [6.24, 10.35, 12.74], "O44": [10.29, 5.66, 12.64], "O45": [1.01, 8.74, 1.85], "O46": [0.88, 8.74, 7.17], "O47": [7.63, 1.43, 10.64], "O48": [0.7, 10.96, 3.75], "O49": [2.87, 0.08, 13.26], "O50": [-1.18, 8.29, 8.83], "O51": [8.68, 9.0, 11.59], "O52": [9.73, 8.57, 7.22], "O53": [9.69, 0.68, 11.96], "O54": [10.6, 3.15, 11.73], "O57": [3.53, 9.6, 12.51], "O59": [10.59, 8.23, 13.3], "O60": [4.32, -0.34, 11.07], "O62": [5.04, 0.43, 1.32], "O63": [0.71, 3.44, 8.1], "O65": [1.42, 6.05, 7.92], "O66": [1.81, 2.06, 0.41], "O67": [0.34, -0.36, 8.84], "O68": [4.6, 2.15, 11.51], "O69": [2.16, 1.26, 11.11], "O70": [-0.09, 0.15, 12.38], "O71": [8.7, 5.95, 6.63], "O72": [5.15, 6.91, 0.42], "O73": [8.25, 6.49, 11.39], "O76": [7.93, 7.91, 5.11], "O77": [8.26, 3.24, 6.05], "O78": [8.12, 3.93, 10.8], "O79": [5.52, 4.14, 6.13], "O80": [11.82, 4.09, 8.15], "O81": [4.73, 10.11, 7.51], "W82": [3.93, 4.74, 5.46], "W83": [8.87, 2.49, 11.67], "W84": [4.63, 2.4, 13.3], "W85": [8.25, 7.8, 7.02], "W86": [-1.71, 5.9, 13.35], "W88": [11.45, 5.4, 9.15], "W89": [2.55, 1.61, 4.85], "W90": [1.28, 7.07, 6.31], "W91": [6.77, 0.26, 0.62], "W92": [1.18, 1.2, 12.69], "W94": [9.89, 7.44, 11.96], "W95": [9.43, -0.72, 13.07], "W97": [3.33, 1.29, 1.15], "W98": [1.63, 9.44, 3.37], "W99": [6.45, 7.09, 4.37], "W100": [7.41, 4.62, 6.43], "W101": [3.65, 1.26, 9.93], "W102": [2.0, 4.38, 8.59], "W103": [7.72, 5.6, 9.88], "W104": [1.6, 4.51, 12.32], "W105": [4.54, 8.16, -0.5], "W106": [-0.01, 9.71, 8.46], "W107": [7.01, 0.36, 9.2], "As108": [1.3, 9.16, -0.05]}}, {"charge": "−1", "unpaired_electrons": 0, "lowest_of_the_charges_tried_at_fermi_levels": "above 1.21 eV and below 2.33 eV", "formation_energy_in_r2scan_ev": 6.07, "correction_included_in_hse06_ev": 0.13, "bonds_of_the_added_As": "O at 1.64, O at 1.67, O at 1.68, O at 1.71 Å", "unpaired_electrons_tried_in_either_method": [0], "starts": {"HSE06": 3, "r²SCAN": 12}, "largest_force_ev_per_angstrom": 0.039, "relaxed_positions_of_atoms_that_moved_over_0.15_angstrom": {"O1": [7.86, -0.94, 10.72], "O2": [1.82, 8.3, 4.86], "O3": [3.14, 4.26, 7.09], "O4": [10.9, 7.45, 10.57], "O5": [3.35, 4.18, -1.23], "O6": [5.63, 0.95, 13.72], "O7": [8.32, 0.67, 8.48], "O8": [-0.19, 8.25, -0.22], "O9": [2.28, 5.74, 5.38], "O10": [-0.35, 13.46, 4.52], "O11": [11.84, 4.59, -0.02], "O12": [3.62, 1.39, 6.09], "O14": [5.5, 3.74, 13.59], "O16": [7.13, 5.42, 4.61], "O17": [5.26, 8.58, 5.08], "O18": [0.59, 5.93, -1.11], "O19": [-0.23, 6.69, 5.72], "O20": [2.49, 5.94, 12.53], "O22": [7.59, 0.81, 1.76], "O23": [0.39, 2.78, 12.38], "O24": [0.56, 9.85, 10.08], "O25": [-3.75, 6.81, 9.9], "O26": [6.52, 7.4, 2.72], "O28": [2.92, -0.01, 8.95], "O29": [2.83, 1.51, 2.78], "O30": [0.8, 8.56, 12.18], "O31": [1.36, 4.48, 10.48], "O32": [2.62, 8.49, 0.2], "O33": [3.16, 2.84, 9.18], "O34": [4.67, 5.98, 4.41], "O35": [-1.21, 6.52, 11.28], "O36": [5.26, 9.54, 0.23], "O37": [0.98, 10.67, 0.34], "O38": [4.69, 7.24, 12.06], "O39": [3.41, 3.39, 4.31], "O40": [9.88, -0.53, 14.2], "O42": [3.43, 7.68, 6.92], "O43": [5.94, 10.21, 12.55], "O44": [10.21, 5.71, 12.56], "O45": [0.82, 8.49, 2.2], "O46": [0.9, 8.69, 7.21], "O48": [0.64, 10.95, 3.73], "O49": [2.76, 0.0, 13.21], "O50": [-1.23, 8.42, 8.81], "O51": [8.54, 8.97, 11.32], "O52": [9.71, 8.54, 7.2], "O53": [9.58, 0.74, 11.88], "O54": [10.52, 3.17, 11.69], "O57": [3.28, 9.43, 12.55], "O58": [5.42, 1.16, 9.22], "O59": [10.38, 8.33, 13.18], "O61": [8.16, 2.75, 13.25], "O62": [4.92, 0.42, 1.27], "O63": [0.7, 3.35, 8.09], "O64": [4.18, 2.77, 0.71], "O65": [1.37, 5.97, 7.86], "O66": [1.68, 1.97, 0.3], "O67": [0.37, -0.36, 8.53], "O69": [2.17, 1.27, 11.06], "O70": [-0.14, 0.12, 12.15], "O71": [8.67, 5.94, 6.59], "O72": [4.88, 6.89, 0.41], "O75": [3.14, 9.83, 2.82], "O76": [7.89, 7.91, 5.08], "O77": [8.21, 3.23, 6.02], "O78": [8.11, 3.97, 10.73], "O79": [5.49, 4.12, 6.08], "O80": [11.81, 4.25, 8.08], "W82": [3.89, 4.69, 5.4], "W84": [4.53, 2.42, 13.29], "W86": [-1.85, 5.87, 13.3], "W88": [11.41, 5.53, 9.12], "W89": [2.54, 1.55, 4.79], "W90": [1.32, 7.06, 6.25], "W91": [6.64, 0.2, 0.53], "W92": [1.12, 1.14, 12.56], "W94": [9.76, 7.46, 11.86], "W95": [9.11, -0.81, 12.74], "W96": [2.15, 9.63, 11.18], "W97": [3.21, 1.23, 1.06], "W98": [1.61, 9.39, 3.41], "W99": [6.38, 7.1, 4.37], "W100": [7.37, 4.63, 6.38], "W101": [3.73, 1.29, 9.88], "W102": [1.97, 4.34, 8.54], "W104": [1.47, 4.49, 12.27], "W105": [4.34, 8.15, -0.53], "W106": [-0.01, 9.78, 8.34], "As108": [1.16, 9.17, -0.39]}}, {"charge": "−2", "unpaired_electrons": 1, "carriers": "on or beside the defect", "formation_energy_in_r2scan_ev": 8.44, "correction_included_in_hse06_ev": 0.16, "bonds_of_the_added_As": "O at 1.71, O at 1.72, O at 1.73, O at 2.16 Å", "atoms_with_most_spin": [{"atom": "As108", "spin": 0.42}, {"atom": "O30", "spin": 0.17, "from_the_added_atom_angstrom": 1.7, "bonds": "As at 1.72, W at 1.99 Å"}, {"atom": "O45", "spin": 0.15, "from_the_added_atom_angstrom": 2.2, "bonds": "W at 1.77, As at 2.16 Å"}], "unpaired_electrons_tried_in_either_method": [1], "starts": {"HSE06": 1, "r²SCAN": 14}, "largest_force_ev_per_angstrom": 0.027, "relaxed_positions_of_atoms_that_moved_over_0.15_angstrom": {"O1": [7.91, -1.02, 10.83], "O2": [1.26, 8.63, 5.33], "O3": [3.09, 4.36, 7.04], "O4": [11.12, 7.67, 10.09], "O5": [3.62, 4.14, -1.06], "O6": [6.07, 1.18, 13.91], "O7": [8.34, 0.74, 8.7], "O8": [0.13, 8.38, -0.06], "O9": [2.03, 6.05, 5.57], "O10": [-0.9, 13.5, 3.87], "O11": [12.24, 4.31, -0.98], "O12": [2.86, 1.78, 6.15], "O14": [5.77, 3.94, 13.45], "O15": [7.92, 6.91, 8.58], "O16": [6.77, 5.65, 4.3], "O17": [4.99, 8.73, 5.25], "O18": [1.49, 6.4, -1.1], "O19": [-0.53, 6.8, 6.18], "O20": [3.32, 5.59, 11.81], "O22": [7.88, 1.07, 1.95], "O23": [0.65, 2.92, 12.54], "O24": [0.5, 9.32, 10.67], "O25": [-3.9, 6.29, 9.52], "O26": [6.01, 7.89, 2.7], "O27": [6.97, 4.52, 7.9], "O28": [3.01, 0.3, 8.62], "O29": [3.19, 1.61, 2.91], "O30": [1.67, 8.47, 12.88], "O31": [1.48, 4.32, 10.47], "O32": [4.65, 7.11, 0.27], "O33": [3.34, 2.92, 9.28], "O34": [4.31, 6.25, 4.32], "O35": [-0.82, 5.66, 11.19], "O37": [1.24, 10.78, 0.59], "O38": [5.22, 7.33, 12.01], "O39": [2.84, 3.71, 4.25], "O40": [10.57, -0.64, 13.82], "O42": [3.2, 7.83, 7.12], "O43": [6.49, 10.5, 12.73], "O44": [10.87, 5.72, 11.83], "O45": [1.35, 8.64, 2.35], "O46": [0.55, 8.41, 8.08], "O47": [7.32, 1.38, 11.17], "O48": [0.45, 11.08, 3.66], "O49": [2.96, -0.04, 13.33], "O50": [-1.46, 7.23, 9.17], "O51": [8.7, 8.95, 10.92], "O53": [9.79, 0.77, 11.71], "O54": [10.3, 3.02, 10.49], "O57": [3.89, 9.95, 12.33], "O58": [5.5, 1.13, 9.38], "O59": [10.09, 7.89, 12.93], "O60": [4.13, -0.49, 10.95], "O61": [8.74, 3.07, 12.96], "O63": [0.87, 3.11, 8.09], "O64": [4.53, 2.8, 0.81], "O65": [1.21, 5.82, 8.02], "O66": [2.03, 2.07, 0.46], "O67": [0.26, -0.89, 9.45], "O68": [4.72, 2.1, 11.66], "O69": [2.24, 1.23, 11.12], "O70": [-0.01, 0.27, 12.5], "O71": [8.41, 5.93, 6.25], "O72": [7.43, 7.44, 0.08], "O73": [8.44, 6.26, 11.04], "O74": [3.0, 8.08, 10.64], "O75": [3.11, 10.22, 3.82], "O76": [7.58, 8.05, 4.97], "O77": [7.83, 3.32, 5.47], "O78": [7.82, 3.77, 10.44], "O79": [5.19, 4.25, 5.74], "O80": [11.49, 3.11, 7.97], "O81": [4.69, 10.06, 7.78], "W82": [3.5, 4.95, 5.31], "W83": [8.79, 2.45, 11.4], "W86": [-1.08, 6.2, 12.96], "W87": [4.88, 8.36, 7.08], "W88": [11.13, 4.2, 9.19], "W89": [2.16, 1.77, 4.61], "W90": [0.99, 7.21, 6.75], "W91": [7.06, 0.41, 0.64], "W92": [1.33, 1.26, 12.73], "W93": [4.36, 6.81, 10.33], "W94": [9.8, 7.42, 11.33], "W95": [9.45, -0.78, 12.57], "W96": [2.41, 9.67, 11.48], "W97": [3.57, 1.29, 1.18], "W98": [1.53, 9.61, 3.83], "W99": [6.0, 7.37, 4.3], "W100": [7.03, 4.71, 5.95], "W101": [3.72, 1.21, 9.85], "W102": [2.05, 4.2, 8.58], "W103": [7.58, 5.31, 9.45], "W104": [1.99, 4.51, 12.2], "W105": [5.92, 8.07, -0.35], "W106": [-0.74, 8.97, 9.44], "W107": [7.13, 0.09, 9.69], "As108": [1.64, 9.15, 0.27]}}, {"charge": "−3", "unpaired_electrons": 0, "carriers": "on or beside the defect", "lowest_of_the_charges_tried_at_fermi_levels": "above 2.33 eV", "formation_energy_in_r2scan_ev": 9.23, "correction_included_in_hse06_ev": 0.3, "bonds_of_the_added_As": "O at 1.74, O at 1.79, O at 1.80 Å", "unpaired_electrons_tried_in_either_method": [0, 2], "starts": {"HSE06": 1, "r²SCAN": 30}, "largest_force_ev_per_angstrom": 0.023, "relaxed_positions_of_atoms_that_moved_over_0.15_angstrom": {"O1": [7.91, -1.01, 10.88], "O2": [1.21, 8.64, 5.53], "O3": [3.1, 4.37, 7.06], "O4": [11.06, 7.75, 10.06], "O5": [3.62, 4.18, -1.05], "O6": [6.13, 1.23, 13.99], "O7": [8.35, 0.75, 8.76], "O8": [0.16, 8.52, -0.32], "O9": [1.99, 6.06, 5.61], "O10": [-0.74, 13.6, 4.16], "O11": [12.24, 4.48, -0.86], "O12": [3.21, 1.8, 6.11], "O14": [5.74, 3.95, 13.5], "O15": [7.92, 6.91, 8.59], "O16": [6.76, 5.72, 4.3], "O17": [4.99, 8.79, 5.3], "O18": [1.48, 6.42, -1.07], "O19": [-0.59, 6.78, 6.28], "O20": [3.3, 5.64, 11.82], "O22": [7.88, 1.01, 2.02], "O23": [0.65, 2.93, 12.57], "O24": [0.48, 9.3, 10.75], "O25": [-3.9, 6.3, 9.58], "O26": [6.0, 7.97, 2.74], "O27": [6.98, 4.53, 7.89], "O28": [3.02, 0.37, 8.59], "O29": [3.15, 1.63, 2.92], "O30": [1.84, 8.54, 12.91], "O31": [1.5, 4.3, 10.5], "O32": [4.71, 7.06, 0.29], "O33": [3.4, 2.96, 9.33], "O34": [4.29, 6.32, 4.37], "O35": [-0.79, 5.58, 11.2], "O37": [1.31, 10.77, 0.54], "O38": [5.25, 7.31, 12.02], "O39": [2.88, 3.77, 4.24], "O40": [10.61, -0.64, 13.87], "O41": [6.89, 9.03, 7.35], "O42": [3.23, 7.8, 7.18], "O43": [6.52, 10.5, 12.8], "O44": [10.85, 5.69, 11.63], "O45": [0.4, 8.47, 2.74], "O46": [0.55, 8.36, 8.19], "O47": [7.31, 1.38, 11.22], "O48": [0.47, 11.15, 3.79], "O49": [2.95, -0.01, 13.31], "O50": [-1.47, 7.25, 9.25], "O53": [9.78, 0.78, 11.78], "O54": [10.28, 3.01, 10.53], "O57": [3.95, 10.08, 12.26], "O58": [5.51, 1.14, 9.42], "O59": [10.09, 7.8, 12.93], "O60": [4.05, -0.49, 10.91], "O61": [8.73, 3.12, 12.99], "O63": [0.93, 3.05, 8.13], "O64": [4.5, 2.77, 0.8], "O65": [1.2, 5.77, 8.07], "O66": [2.01, 2.06, 0.47], "O67": [0.34, -0.86, 9.46], "O68": [4.71, 2.05, 11.73], "O69": [2.22, 1.27, 11.12], "O70": [-0.02, 0.29, 12.49], "O71": [8.41, 5.97, 6.25], "O72": [7.48, 7.5, 0.11], "O73": [8.38, 6.27, 11.06], "O74": [3.04, 8.12, 10.63], "O75": [2.82, 9.58, 3.3], "O76": [7.57, 8.1, 5.0], "O77": [7.82, 3.36, 5.42], "O78": [7.8, 3.76, 10.46], "O79": [5.19, 4.31, 5.76], "O80": [11.49, 3.14, 8.01], "O81": [4.68, 10.07, 7.84], "W82": [3.48, 5.0, 5.34], "W83": [8.77, 2.46, 11.44], "W86": [-1.08, 6.26, 12.94], "W87": [4.88, 8.37, 7.13], "W88": [11.14, 4.21, 9.26], "W89": [2.27, 1.78, 4.69], "W90": [0.94, 7.19, 6.83], "W91": [7.04, 0.42, 0.69], "W92": [1.32, 1.28, 12.73], "W93": [4.36, 6.82, 10.34], "W94": [9.78, 7.39, 11.32], "W95": [9.47, -0.78, 12.64], "W96": [2.43, 9.7, 11.51], "W97": [3.51, 1.24, 1.2], "W98": [1.22, 9.45, 3.88], "W99": [5.98, 7.44, 4.33], "W100": [7.03, 4.76, 5.94], "W101": [3.73, 1.21, 9.87], "W102": [2.08, 4.18, 8.6], "W103": [7.57, 5.3, 9.45], "W104": [1.99, 4.53, 12.22], "W105": [5.94, 8.06, -0.34], "W106": [-0.75, 9.0, 9.5], "W107": [7.14, 0.09, 9.74], "As108": [1.77, 9.06, 0.29]}}]}